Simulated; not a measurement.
{"formula": "KYCu2O4", "space_group": "P4/mmm", "property": "electric field gradients and quadrupole couplings", "method": {"name": "r²SCAN+U (U = 3 eV on Cu)", "program": "dft", "known_error": "In our tests on 74 crystals, none a known magnet or with a U, 83 quadrupole couplings lay typically 10% from the measured ones, but small ones can be far off, and in four salts with nearly degenerate d orbitals Fe's Mössbauer splittings were mostly 1.6 to 3 times too large."}, "notes": ["The gradients are for atoms at rest. Vzz is the tensor's principal value of largest size. A coupling is the size of eQVzz/h, for the isotope's tabulated quadrupole moment Q (Stone, IAEA, INDC(NDS)-0833, 2021).", "The gradients are those of the magnetic state, whose order, uneven filling of the orbitals or slight distortion can give a site a gradient or an asymmetry that the structure's symmetry forbids. Where it makes a site's atoms differ, the largest is given. An NQR line leaves out the hyperfine field of that order, which would split it.", "The remaining notes are on the crystal's structure and ground state.", "In our tests on ten oxides and oxychlorides of divalent Cu, the gap in r²SCAN with a U missed measured ones by 0.4 eV on average, and was from 1.0 too narrow to 0.4 too wide.", "r²SCAN+U can choose the wrong magnetic order, or give one to a crystal that really has none."], "caution": "The crystal's structure or ground state is in some doubt; see the notes after the results.", "structure": {"cell": {"a": 3.857, "c": 7.016}, "sites": [["K", "1a", 0, 0, 0], ["Y", "1b", 0, 0, 0.5], ["Cu", "2h", 0.5, 0.5, 0.2775], ["O", "4i", 0, 0.5, 0.2979]], "relaxed_in": "r²SCAN+U (U = 3 eV on Cu)", "starting_structure": "a calculated one from the Materials Project"}, "values": {"sites": {"K": {"Vzz_1e21_V_per_m2": -3.12, "asymmetry": 0.0, "isotope": "39K", "quadrupole_coupling_size_MHz": 4.55, "highest_NQR_line_MHz": 2.28}, "Y": {"Vzz_1e21_V_per_m2": -2.12, "asymmetry": 0.0}, "Cu": {"Vzz_1e21_V_per_m2": -2.78, "asymmetry": 0.0, "Vzz_axis": "along c", "isotope": "63Cu", "quadrupole_coupling_size_MHz": 14.8, "highest_NQR_line_MHz": 7.39}, "O": {"Vzz_1e21_V_per_m2": 11.3, "asymmetry": 0.37, "isotope": "17O", "quadrupole_coupling_size_MHz": 6.98, "highest_NQR_line_MHz": 2.04}}}, "ground_state": {"method": "r²SCAN+U", "program": "dft", "energy_above_hull_meV_per_atom": 12, "magnetic_order": "antiferromagnetic"}, "notes_on_the_results": {"notes": ["By Löwdin's projections, Cu's d orbitals hold 9.35 electrons, and dxy + dx²−y² − (dxz + dyz)/2 − dz² is −0.51, with z along the axis of Vzz. These counts move charge from anions to cations, so they compare only between sites with like neighbours, and to about 0.03 electron. A positive imbalance makes Vzz more positive, but uneven p orbitals, which aren't counted, often outweigh it.", "The remaining notes are on the crystal's structure and ground state.", "The electrons with a U may settle in several states, and this is the lowest that a search found in this cell."]}, "run_times": {"this_property": ["r²SCAN+U single point with electric field gradients (16 atoms, 192 k-points, spin-polarised): 48 s on 4 vCPUs (Intel Xeon).", "r²SCAN+U single point (16 atoms, 192 k-points, spin-polarised): 41 s on 4 vCPUs (Intel Xeon).", "Together these used 5.9 vCPU-minutes."]}}